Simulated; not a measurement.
{"formula": "Ni13Al2", "space_group": "P-1", "property": "Bader charges", "method": {"name": "r²SCAN, with Bader's analysis of the density", "program": "our DFT code", "known_error": "In our tests on over 100 crystals, our DFT code's and VASP's mean charges of an element differed by 0.01 e in the median, and by about 0.3 e at most, in perchlorates, where our DFT code's match a calculation with all the electrons."}, "notes": ["Sites are numbered by element in the order of the structure's list, and are given only where an element's atoms differ by 0.05 e or more.", "A Bader charge is not an oxidation state: in a salt it's usually smaller, and in an alloy it also counts how the atoms share the space.", "Our own script averages the atoms' charges, and gives any maximum of the density on a bond between two like atoms of a non-metal or metalloid to those atoms.", "Electrons between the atoms, as in an electride, count as an atom's unless the density has a maximum there.", "The remaining notes are on the crystal's structure and ground state.", "r²SCAN can give a metal moments that are too large, or that the real one lacks, and can choose the wrong order."], "values": {"mean_charges_e": {"Ni": -0.31, "Al": 2.03}, "charges_of_unlike_sites_e": {"Ni1": -0.32, "Ni2": -0.38, "Ni3": -0.42, "Ni4": -0.15, "Ni5": -0.35, "Ni6": -0.39, "Ni7": -0.18}, "mean_basin_volumes_Å3": {"Ni": 11.7, "Al": 5.0}}, "structure": {"cell": {"a": 5.507, "b": 5.559, "c": 6.084, "alpha": 68.36, "beta": 69.15, "gamma": 84.23}, "sites": [["Ni", "1a", 0, 0, 0], ["Ni", "2i", 0.0697, 0.7404, 0.3987], ["Ni", "2i", 0.1971, 0.2026, 0.199], ["Ni", "2i", 0.2685, 0.9372, 0.6027], ["Ni", "2i", 0.3328, 0.6676, 0.0024], ["Ni", "2i", 0.3975, 0.4003, 0.3931], ["Ni", "2i", 0.4695, 0.13, 0.798], ["Al", "2i", 0.1426, 0.4654, 0.7859]], "relaxed_in": "r²SCAN", "starting_structure": "a calculated one from the Alexandria database"}, "ground_state": {"method": "r²SCAN", "program": "our DFT code", "energy_above_hull_meV_per_atom": 47, "magnetic_order": "ferromagnetic"}, "run_times": {"this_property": ["Our DFT code, r²SCAN single point with Bader charges (15 atoms, 567 k-points, spin-polarised): 2.1 min on 16 vCPUs (AMD EPYC)."]}}